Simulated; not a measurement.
{"formula": "Ba3Mg7Zn2", "space_group": "R-3m", "property": "relaxed structure and formation energy", "method": {"name": "r²SCAN", "program": "dft", "known_error": "On alloys and other crystals with few anions or none in our tests, it missed measured formation enthalpies by 0.05 eV per atom and volumes by 1.5% on average. Its competing phases and elements may have used any of our builds. Put on one zero, their energies agreed within 0.13 meV per atom in nine of ten, but about one magnetic run in fifty ended in another state."}, "notes": ["A learned potential took the relaxation's first steps, and DFT finished it. No distortion of lower symmetry was looked for, except any that an order of spins or orbitals brings, so the crystal may be unstable against one.", "The hull is built from a list of measured and predicted phases of these elements, in the same method. Most of those were relaxed by a learned potential and then loosely by DFT, which in a few left the potential's cell as it was.", "The states at the Fermi level are averaged over about 0.1 eV.", "A label such as Ba1 counts that element's sites, in the structure's order.", "The formation energy is relative to bcc Ba, hcp Mg and hcp Zn.", "Our list of phases has no other structure of this formula, so none was compared."], "structure": {"cell": {"a": 6.612, "c": 28.167}, "sites": [["Ba", "3a", 0, 0, 0], ["Ba", "6c", 0, 0, 0.1481], ["Mg", "3b", 0, 0, 0.5], ["Mg", "18h", 0.1626, 0.8374, 0.4056], ["Zn", "6c", 0, 0, 0.3315]], "relaxed_in": "r²SCAN", "before_relaxation": {"source": "a calculated one from the Alexandria database", "space_group": "R-3m", "cell": {"a": 6.501, "c": 29.388}, "sites": [["Ba", "3a", 0, 0, 0], ["Ba", "6c", 0, 0, 0.145], ["Mg", "3b", 0, 0, 0.5], ["Mg", "18h", 0.1662, 0.8338, 0.4073], ["Zn", "6c", 0, 0, 0.3338]]}}, "values": {"formation_energy_eV_per_atom": -0.101, "energy_above_hull_meV_per_atom": 25, "cohesive_energy_eV_per_atom": 1.85, "band_gap_eV": 0.0, "states_at_fermi_level_per_eV_per_atom": 0.7, "unenhanced_sommerfeld_coefficient_mJ_per_K2_per_mol_of_atoms": 1.66, "density_g_per_cm3": 3.33, "volume_Å3_per_atom": 29.62, "magnetic_order": "none", "dimensions_of_bonding": 3, "is_polar": false, "nearest_neighbours_Å": {"Mg–Zn": 2.79, "Mg–Mg": 3.22, "Ba–Mg": 3.74, "Ba–Zn": 3.82}, "neighbours": {"Ba1": "6 Zn at 3.82 Å, 12 Mg at 3.88 Å and 2 Ba at 4.17 Å", "Ba2": "12 Mg (3 at 3.74, 3 at 3.85 and 6 at 3.94 Å) and 4 Ba (3 at 3.96 and 1 at 4.17 Å)", "Mg1": "6 Mg at 3.25 Å and 6 Ba at 3.85 Å [icosahedron]", "Mg2": "2 Zn at 2.79 and 2.80 Å (86° apart), 5 Mg (2 at 3.22, 1 at 3.25 and 2 at 3.39 Å) and 5 Ba (1 at 3.74, 2 at 3.88 and 2 at 3.94 Å)", "Zn": "6 Mg (3 at 2.79 and 3 at 2.80 Å), 3 Ba at 3.82 Å and 3 Zn at 3.82 Å"}, "lowest_mixture_of_other_formulas": [{"formula": "BaMg2", "space_group": "P6_3/mmc", "share_of_atoms": 0.615, "formation_energy_eV_per_atom": -0.097, "structure_is_from": "the Materials Project"}, {"formula": "BaMg9Zn2", "space_group": "I4_1/amd", "share_of_atoms": 0.231, "formation_energy_eV_per_atom": -0.113, "structure_is_from": "Alexandria"}, {"formula": "BaZn5", "space_group": "Cmcm", "share_of_atoms": 0.154, "formation_energy_eV_per_atom": -0.26, "structure_is_from": "the Materials Project"}], "energy_above_that_mixture_meV_per_atom": 25}, "notes_on_the_results": {"notes": ["The relaxed crystal is itself among the listed phases, one from Alexandria.", "No lower state came from starting with parallel or opposed spins."]}, "run_times": {"relaxation_and_ground_state": ["The learned potential PET-MAD, first guess at the structure, which DFT may not use (12 atoms): 14 s on 4 vCPUs (AMD EPYC).", "r²SCAN single point, 8 runs (12 atoms): from 11 s (108 k-points, light settings) to 26 s (108 k-points, spin-polarised, light settings) on 4 vCPUs (AMD EPYC), summing to 2.5 min.", "r²SCAN single point, 3 runs (24 atoms, 64 k-points, spin-polarised, light settings): 11 to 20 s each on 16 vCPUs (AMD EPYC), summing to 44 s.", "r²SCAN relaxation, 2 runs (12 atoms): 8 s (108 k-points, 5 steps) and 23 s (256 k-points, 8 steps) on 16 vCPUs (AMD EPYC).", "r²SCAN single point with band energies (12 atoms, 196 k-points, bands at 90 k-points): 12 s on 16 vCPUs (AMD EPYC).", "Together these used 34 vCPU-minutes."]}}